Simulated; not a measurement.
{"material": "amorphous Sb₄₃Ge₁₄Se₂₆Te₁₇", "family": "selector and phase-change alloys", "design": {"base": "Sb", "second": "Se", "second_percent": 26, "third": "Te", "third_percent": 17, "fourth": "Ge", "fourth_percent": 14}, "nominal_atomic_percent": {"Ge": 14.0, "Sb": 43.0, "Se": 26.0, "Te": 17.0}, "method": "A learned potential (a NEP) cooled 6 melts of about 100 atoms (starting temperature 1200 K) at 0.7 to 2.1 K/ps, under 0.3 GPa, and another, PET-MAD, annealed them. r²SCAN+rVV10 then relaxed each glass's atoms and volume at 0 K. The melts were cooled under a load, which was chosen to bring six trial glasses near their measured densities. So fast a quench leaves more disorder than a real glass has, and the composition may really crystallise or unmix. The cells were relaxed in r²SCAN+rVV10 at one k-point, without spin, first by VASP and then more tightly by our DFT code, which moved a cell's atoms by up to 0.53 Å. The density, the neighbours, the spectrum and HSE06's levels are our DFT code's, of the cells as it left them. The moduli, the formation energy and any dielectric constant are VASP's, of the cells as VASP had left them. A cell counts as relaxed if no force is over 0.15 eV/Å. A learned potential proposes how the ions follow a strain or a field, and directions in which it slides are pinned. That can leave one cell's modulus a fifth too high. The moduli are Voigt's averages, an upper bound. Neighbours are counted within 0.4 Å of the sum of their covalent radii but not across four-membered rings, and their means are over the atoms. The mean bond length averages each kind of bond's median. The formation energy is from the elements' crystals and molecules, whose runs had their own cutoff and k-meshes, with no correction. The electrons' responses are plain r²SCAN's. The spectrum is our DFT code's, of independent electrons on a 2×2×2 mesh, with the empty bands raised by HSE06's shift. Tauc's line is fitted where α is 100,000 to 400,000 per cm. The index is at 1550 nm, from that spectrum alone. The index leaves out the defects' absorption, below the Tauc gap or under 0.25 eV in r²SCAN. A nearly gapless cell's index can be a fifth from the others'. In plain r²SCAN the mean gap of the cells is 0.44 eV at Γ, but 0.22 eV on the spectrum's mesh, so a gap at Γ can overstate a cell's band gap.", "check_against_measurements": {"summary": "Against measurements on chalcogenide films and glasses, this method's mean error, and its root-mean-square error in a change, were: density 3% low and 4% (32 cases, and 1 with no value); Young's modulus 14% low and 20% (32 cases); index 7% high and 11% (18 cases); dielectric constant κ 4% high and 24% (8 cases, and 2 with no value); Tauc gap 22% low and 29% (27 cases). Over amorphous materials of all sorts, they were 1% high and 2% for 50 bond lengths, and 1% high and 13% for 53 coordination numbers. Between like materials the Tauc gap did no better than predicting no change. There were too few cases to judge dielectric constant κ. No formation energy or thermal conductivity was compared. The check didn't have our DFT code's relaxation, spectra and levels, so the errors with those are untested.", "properties": {"density": {"bar": "met", "least_change_taken_as_resolved": "10%"}, "Young's modulus": {"bar": "missed, with an error in a change of 20%, against a bar of 13% and 44% for predicting no change", "least_change_taken_as_resolved": "22%"}, "refractive index": {"bar": "missed, with an error in a change of 11%, against a bar of 3.5% and 22% for predicting no change", "least_change_taken_as_resolved": "13%"}, "mean bond length": {"bar": "missed, with an error in a change of 2.7% among films, against a bar of 2% and 22% for predicting no change", "least_change_taken_as_resolved": "4%"}, "mean coordination number": {"bar": "missed, with an error in a change of 13% (15% among films), against a bar of 10% and 69% for predicting no change", "least_change_taken_as_resolved": "17%"}}, "failed": {"Tauc gap, between like materials": "an error in a change of 29%, against a bar of 9% and 24% for predicting no change"}}, "density_g_per_cm3": {"mean": 5.595, "standard_error": 0.035, "cells": 6}, "youngs_modulus_gpa": null, "refractive_index": {"mean": 4.678, "standard_error": 0.087, "cells": 6}, "tauc_gap_ev": {"mean": 0.54, "standard_error": 0.035, "cells": 6}, "mean_coordination": {"mean": 2.81, "standard_error": 0.03, "cells": 6}, "mean_bond_length_angstrom": {"mean": 2.725, "standard_error": 0.007, "cells": 6}, "formation_energy_ev_per_atom": {"mean": -0.029, "standard_error": 0.004, "cells": 6}, "reuss_lower_bound_on_youngs_modulus_gpa": null, "neighbours": {"Ge": {"Ge": {"number": 0.214, "median_distance_angstrom": 2.528}, "Sb": {"number": 0.857, "median_distance_angstrom": 2.717}, "Se": {"number": 1.631, "median_distance_angstrom": 2.422}, "Te": {"number": 0.905, "median_distance_angstrom": 2.685}}, "Sb": {"Ge": {"number": 0.279, "median_distance_angstrom": 2.717}, "Sb": {"number": 1.543, "median_distance_angstrom": 2.917}, "Se": {"number": 0.76, "median_distance_angstrom": 2.65}, "Te": {"number": 0.593, "median_distance_angstrom": 2.879}}, "Se": {"Ge": {"number": 0.878, "median_distance_angstrom": 2.422}, "Sb": {"number": 1.256, "median_distance_angstrom": 2.65}}, "Te": {"Ge": {"number": 0.745, "median_distance_angstrom": 2.685}, "Sb": {"number": 1.5, "median_distance_angstrom": 2.879}}}, "spectrum": {"note": "Near and below the gap it includes the defect states that so fast a quench leaves. There one cell's transition can dominate, and so coarse a mesh can exaggerate it. Points that those lowest transitions dominate are left out.", "photon_energy_ev": [1.0, 1.5, 2.0, 2.5, 3.0, 3.5], "epsilon_2": [8.226, 13.088, 16.621, 17.906, 17.852, 16.107]}, "each_cells_hse06_gap_between_levels_at_gamma_ev": [0.772, 0.621, 0.493, 0.831, 0.579, 0.401], "hse06_shift_of_the_spectrum_ev": 0.252, "each_cells_refractive_index": [4.736, 4.452, 4.455, 4.949, 4.593, 4.875], "notes_on_the_results": {"why_null": "Values of youngs_modulus_gpa and reuss_lower_bound_on_youngs_modulus_gpa that aren't known to be sound are left out.", "remarks": ["1 of the 6 melts showed Bragg peaks at first, and ended amorphous only when cooled again, faster.", "Cell 1 gave no response to a field. The electrons didn't reach self-consistency.", "Cell 2 gave no response to a field. As VASP had left it, its electrons didn't converge along every axis, and its response is left out.", "Cell 3 gave no response to a field. As VASP had left it, its gap in r²SCAN is under 0.25 eV, which is too narrow for a finite field.", "Cell 4 gave no response to a field. As VASP had left it, its gap in r²SCAN is under 0.25 eV on the spectrum's finer mesh, which is too narrow for a finite field, and its response is left out.", "HSE06's highest filled and lowest empty levels at Γ may be a defect's.", "HSE06's shift is how much further apart it puts the six levels on each side of the gap, on average, than r²SCAN does.", "Tauc's line is fitted to the cells' mean r²SCAN spectrum of independent electrons, raised by HSE06's shift, where α is 100,000 to 400,000 cm⁻¹.", "The cells that have a spectrum have a mean density of 5.595 g/cm³.", "These cells' mean spectrum absorbs at the index's wavelength (α is about 50,000 cm⁻¹), so that figure is the real part."]}, "run_times": ["melt and quench on a learned NEP in LAMMPS, and an anneal on PET-MAD-S 1.6, 6 runs (99 to 101 atoms): 744 to 1,174 s each on 4 vCPUs (AMD EPYC, Intel Xeon).", "r²SCAN+rVV10 relaxation in our DFT code, 6 runs (99 to 101 atoms): 111 to 390 s each on 8 vCPUs (Intel Xeon).", "r²SCAN optical spectrum and HSE06 levels in our DFT code, 6 runs (99 to 101 atoms): 117 to 553 s each on 16 vCPUs (AMD EPYC, Intel Xeon)."]}